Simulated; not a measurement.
{"formula": "ZnGa4", "space_group": "P-42_1c", "property": "optical response and colour of a metal", "method": {"name": "r²SCAN", "program": "dft", "known_error": "In our tests on 21 metals, its reflectance near 633 nm missed the measured one by 4 percentage points in the median, but by 19 to 28 in copper, TiN and AuAl₂, and in an earlier test by 38 in VN."}, "notes": ["The spectrum is that of independent particles, without local fields or spin–orbit coupling. The free electrons' damping isn't calculated, but taken as 0.1 eV. The transitions between bands are smeared by 0.1 eV, and their lifetimes, which would smooth peaks and dips, are left out.", "A reflectance is a flat surface's at normal incidence, and the colour is that of its mirror reflection in daylight. They and ε are means over polarisations. The film is free-standing and has that mean ε, and the sunlight is AM1.5G. The sphere is far smaller than the wavelength, and a value for a range is a mean over photon energy.", "The lowest plasmon is taken as the first energy at which ε₁ rises through zero with an ε₂ under 2, or under 5 if that zero is sharp. The strongest peak of energy loss can lie far higher. Over 8 eV ε₁ often grazes zero, so the plasmon can be many eV wide, and another zero could have counted. Its energy hasn't been tested against measurement."], "caution": "The crystal's structure or ground state is in some doubt; see the notes after the results.", "values": {"unscreened_plasma_energy_of_free_electrons_eV": 8.18, "least_unscreened_plasma_energy_over_polarisations_eV": 6.02, "polarisation_of_plasmon_and_onset": "across c", "lowest_plasmon_eV": 13.35, "interband_onset_eV": null, "reflectance_percent": {"450 nm": 87, "550 nm": 87, "633 nm": 87, "650 nm": 87}, "permittivity_at_633_nm": {"ε1": -46, "ε2": 27}, "interband_ε2": {"0.5 eV": 223, "0.75 eV": 150, "1 eV": 98, "1.25 eV": 55, "1.5 eV": 39, "2 eV": 24, "3 eV": 8.9, "5 eV": 1.7}, "plasmonic_quality_−ε1/ε2_at_633_nm": 1.7, "colour_CIELAB": {"L*": 95, "a*": 0, "b*": 0, "C*": 0}, "sunlight_absorbed_by_an_opaque_piece_percent": 13, "daylight_through_a_10_nm_film_percent": 10, "width_of_hyperbolic_range_eV": 0.0, "absorption_of_a_small_sphere_in_water_um2_per_um3": {"400 to 700 nm": 3.8, "700 to 1350 nm": 1.1}, "mean_interband_ε2_from_800_to_2500_nm": 103}, "structure": {"cell": {"a": 5.276, "c": 6.415}, "sites": [["Zn", "2a", 0, 0, 0], ["Ga", "8e", 0.0519, 0.2613, 0.3476]], "relaxed_in": "r²SCAN", "starting_structure": "a calculated one from the Open Quantum Materials Database"}, "ground_state": {"method": "r²SCAN", "program": "dft", "energy_above_hull_meV_per_atom": 135, "magnetic_order": "none"}, "notes_on_the_results": {"notes": ["The free electrons' plasma energy is 8.18 eV (9.1 across c and 6.0 along c). The plasmon is given for light polarised across c, where the crystal conducts best. With the transitions between bands, the lowest plasmon lies at 13.35 eV, where that polarisation's ε₁ rises through zero and ε₂, with the free electrons' part, is 0.19.", "For light polarised across c, the ε₂ of the transitions between bands is already over 1 at 0.3 eV, the lowest energy that is looked at, so no onset is given. A clear window, in which it stays under 1 just above the plasmon, is looked for only where the plasmon lies under 5 eV.", "At 633 nm, by axis, ε is −51 + 19i across c and −34 + 41i along c. Depending on the polarisation, it reflects 91% across c and 79% along c, a contrast of 12 points.", "The absorption of a small sphere of it in water has no strong, clear peak between 0.5 and 5 eV, but rises to 36 μm² per μm³ by 5 eV. The sphere's plasmon needs ε₁ near −3.5 and a small ε₂.", "The remaining notes are on the crystal's structure and ground state.", "Another structure of this formula, one from Alexandria in space group P4/mcc, lies 19 meV per atom below the crystal."]}, "run_times": {"this_property": ["r²SCAN single point with independent-particle optics (10 atoms, 320 k-points, 80-point k-mesh for the optics, 119 bands, k·p interpolation between the k-points): 2.2 min on 4 vCPUs (Intel Xeon)."]}}